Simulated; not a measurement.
{"formula": "Rh3IrSn4", "space_group": "Pm", "property": "Mössbauer parameters", "of": {"nucleus": "193Ir"}, "method": {"name": "r²SCAN", "program": "dft", "known_error": "These runs use's own PAW data, which differ from the ground state's."}, "notes": ["Spin–orbit coupling is left out, which can move the gradients at and beside Ir and Sn. In our tests it moved some heavy elements' by next to nothing, and Bi's in Bi₂Se₃ by over half."], "values": {"sites": {"Ir": {"isomer_shift_mm_per_s": -0.35, "quadrupole_splitting_mm_per_s": -3.94, "Vzz_1e21_V_per_m2": -25.5, "asymmetry": 0.15, "Vzz_axis": "along a (towards a neighbouring Rh)"}}}, "structure": {"cell": {"a": 5.781, "b": 3.927, "c": 6.665, "beta": 89.98}, "sites": [["Rh", "1a", 0, 0, 0], ["Rh", "1a", 0.4997, 0, 0.0529], ["Rh", "1b", 0.5125, 0.5, 0.5008], ["Ir", "1b", 0.0128, 0.5, 0.5517], ["Sn", "1a", 0.2896, 0, 0.6909], ["Sn", "1a", 0.7909, 0, 0.3615], ["Sn", "1b", 0.2221, 0.5, 0.1888], ["Sn", "1b", 0.7229, 0.5, 0.8639]], "relaxed_in": "r²SCAN", "starting_structure": "a guess, made by putting other elements into another crystal's structure, and relaxing or resizing it with learned potentials"}, "ground_state": {"method": "r²SCAN", "program": "dft", "energy_above_hull_meV_per_atom": 1, "magnetic_order": "none"}, "notes_on_the_results": {"notes": ["The parameters are for atoms at rest. Velocities are for the γ ray of 73 keV. The splitting has the sign of eQVzz, for the ground level's tabulated quadrupole moment Q of +751 mb (Stone, IAEA, INDC(NDS)-0833, 2021).", "By Löwdin's projections in the DFT code, Ir's d orbitals hold 8.24 electrons, and dxy + dx²−y² − (dxz + dyz)/2 − dz² is +0.12, with z along the axis of Vzz. These counts move charge from anions to cations, so they compare only between sites with like neighbours, and to about 0.03 electron. A positive imbalance makes Vzz more positive, but uneven p orbitals, which aren't counted, often outweigh it.", "The isomer shift is against Ir metal, from the density at the nucleus by a straight line that is fitted to the measured shifts of 7 sites. So few sites make the known error itself unsure, and five of them are complex ions, which we calculated in salts of our own choice."]}, "run_times": {"this_property": ["r²SCAN single point with electric field gradients (8 atoms, 2,548 k-points): 63 s on 16 vCPUs (Intel Xeon).", "r²SCAN single point with electric field gradients on a coarser k-mesh as a check (8 atoms, 1,200 k-points): 2.2 min on 4 vCPUs (Intel Xeon).", "r²SCAN single point (8 atoms, 600 k-points): 24 s on 16 vCPUs (AMD EPYC).", "Together these used 32 vCPU-minutes."]}}